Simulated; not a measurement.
{"formula": "YNiCu2Ga4", "space_group": "R-3m", "property": "Bader charges", "method": {"name": "r²SCAN, with Bader's analysis of the density", "program": "our DFT code", "known_error": "In our tests on over 100 crystals, our DFT code's and VASP's mean charges of an element differed by 0.01 e in the median, and by about 0.3 e at most, in perchlorates, where our DFT code's match a calculation with all the electrons."}, "notes": ["Sites are numbered by element in the order of the structure's list, and are given only where an element's atoms differ by 0.05 e or more.", "A Bader charge is not an oxidation state: in a salt it's usually smaller, and in an alloy it also counts how the atoms share the space.", "Our own script averages the atoms' charges, and gives any maximum of the density on a bond between two like atoms of a non-metal or metalloid to those atoms.", "Electrons between the atoms, as in an electride, count as an atom's unless the density has a maximum there."], "values": {"mean_charges_e": {"Y": 1.66, "Ni": -0.38, "Cu": -0.33, "Ga": -0.15}, "charges_of_unlike_sites_e": {"Ga1": 0.19, "Ga2": -0.49}, "mean_basin_volumes_Å3": {"Y": 16.6, "Ni": 12.7, "Cu": 14.4, "Ga": 16.6}}, "structure": {"cell": {"a": 4.087, "c": 25.863}, "sites": [["Y", "3a", 0, 0, 0], ["Ni", "3b", 0, 0, 0.5], ["Cu", "6c", 0, 0, 0.2353], ["Ga", "6c", 0, 0, 0.1316], ["Ga", "6c", 0, 0, 0.4034]], "relaxed_in": "r²SCAN", "starting_structure": "a calculated one from the Alexandria database"}, "ground_state": {"method": "r²SCAN", "program": "our DFT code", "energy_above_hull_meV_per_atom": 105, "magnetic_order": "none"}, "run_times": {"this_property": ["Our DFT code, r²SCAN single point with Bader charges (8 atoms, 722 k-points): 38 s on 4 vCPUs (Intel Xeon)."]}}